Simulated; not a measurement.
{"material": "amorphous SiO₂/largely crystalline HfO₂ with an oxide layer of 50% Ta and 50% Y", "family": "dipole layers between amorphous silica and largely crystalline hafnia", "design": {"dopant": "Y", "codopant": "Ta", "share": 50}, "added_cations_1e14_per_cm2": {"Ta": 3.63, "Y": 3.63}, "method": "Learned potentials made this structure. NEP89 quenched the two films, and PET-MAD relaxed them, and then, with every mass set to 25 u, melted the middle of the stack at 5000 K, held it at 3200 K for 4.5 ps, cooled it to 1400 K in 9 ps and then to 100 K, and relaxed it. r²SCAN at 500 eV (PAW, Γ point, dipole correction) then relaxed it for up to 12 steps, towards 0.12 eV/Å. Atoms tagged 0 stayed where the potentials put them, and those tagged 2 moved as one body. The undoped stacks' and crystalline oxides' values were calculated beforehand in the DFT code, with the same PAW files. A threshold shift is the vacuum step of a blank, which is the same stack with a layer of HfO₂, less this stack's.", "check_against_measurements": "This method missed its check: for six elements, differences between mean shifts were 0.32 V off, where 0.25 was allowed and predicting no change gives 0.44. That supports a large change's direction, and not its size. The other quantities are unchecked. Measured with Y alone, in other stacks: −0.14 V for 0.1 nm of its oxide, and −0.22 V for 0.7 nm (Zheng et al., IEEE Transactions on Electron Devices, 2022).", "limits": "There is no silicon channel, gate metal or fixed charge, and the layer was put at the interface by hand. The potentials have no explicit long-range electrostatics. PET-MAD's energies favour large dipoles more than r²SCAN's do, so it probably exaggerates differences between layers. The slab's free faces can set its gap. The melt's height is fixed by an assumed volume for each oxide, which the added thickness mostly repeats.", "note": "This is one small glass. Its step scatters from glass to glass by 0.6 to 1.2 V, depending on the layer, so only the mean of many is a prediction. A state's shares are as the DFT code divides it among the atoms, and another division would give other shares.", "zero_of_the_shifts": "The blank only adds HfO₂ to HfO₂, which should shift nothing, yet its vacuum step lies 0.26 ± 0.05 V from that of the stack with no layer, for an unknown cause. So the zero of these shifts is unsure by about that much, and those from the blank were mostly more negative than the measured ones. This layer's mean shift is negative from the blank and positive from the stack with no layer, so the calculation doesn't show which way it moves a threshold.", "threshold_shift_of_all_cells_V": {"mean": -0.255, "standard_error": 0.076, "cells": 125, "mean_from_the_stack_with_no_layer": 0.014}, "r2SCAN": {"vacuum_step_hafnia_less_silica_eV": -1.483, "slab_gap_eV": 3.842, "highest_filled_state_shares": {"O": 0.95, "Si": 0.0, "Hf": 0.05, "Y": 0.0, "Ta": 0.0}, "lowest_empty_state_shares": {"O": 0.37, "Si": 0.0, "Hf": 0.11, "Y": 0.02, "Ta": 0.5}, "threshold_shift_V": 0.517, "largest_force_left_eV_per_angstrom": 0.086, "dopants": {"Ta": {"effective_coordination_number": 5.14, "oxygen_bond_angstrom": 1.952, "share_of_its_oxygens_on_Si": 0.1, "share_of_its_oxygens_on_Hf": 0.75}, "Y": {"effective_coordination_number": 5.49, "oxygen_bond_angstrom": 2.289, "share_of_its_oxygens_on_Si": 0.3, "share_of_its_oxygens_on_Hf": 0.7}}, "Si_O_Si_bridges": 43, "oxygens_on_one_Si": 10, "O_O_bonds": 0}, "HSE06_on_that_structure": {"vacuum_step_hafnia_less_silica_eV": -1.594, "slab_gap_eV": 4.954}, "structure_from_the_learned_potentials": {"cell_angstrom": [10.5, 10.5, 30.0], "elements": "O Si Si Si O O O Si O O O O O O O Si O O Si Si O O Si O O Si O O Si O Si O Si O Si O O O Si O O O O O Si Si O O O Si O O O O Si O O Si O O O O O Si O Si O Si Si Si O O O O Hf O O O Hf Hf O Hf O Hf Hf O O Hf O O O O Hf O O O O Hf Hf O O O Hf O O Hf O O O O Hf O Hf Hf O O Hf Hf Hf O O O O O O O O O Hf O O Hf Hf Hf Hf O O O O Hf O O O O O O Y Y O O O O O O Y Ta O Ta Ta O O Y O O O O Ta O", "tags": "000101011001010100111011011100010111100000010000100101010111101011000101121212111112222212121112122222221121222112121211212212111121221211222111111111111111111111111111", "positions_angstrom": [[7.743, 0.365, 5.819], [9.655, 6.299, 8.438], [7.18, 1.645, 6.694], [8.18, 7.234, 11.143], [1.966, 5.513, 6.021], [2.77, 3.929, 9.952], [10.245, 7.582, 7.653], [2.606, 9.353, 10.616], [2.114, 0.379, 11.03], [6.762, 8.245, 5.624], [7.498, 1.3, 8.272], [10.007, 10.446, 10.534], [8.402, 5.485, 7.787], [6.864, 10.302, 14.152], [0.429, 5.288, 8.359], [7.19, 1.223, 13.461], [3.124, 0.401, 7.045], [3.268, 7.054, 7.783], [1.516, 8.042, 13.323], [2.695, 4.306, 11.495], [5.077, 7.1, 12.648], [9.973, 4.476, 6.067], [5.09, 7.501, 11.077], [0.126, 7.26, 13.386], [5.882, 6.712, 7.612], [9.205, 3.199, 14.636], [6.658, 7.578, 10.658], [7.311, 10.218, 10.354], [1.796, 0.036, 7.915], [5.55, 1.588, 6.494], [4.544, 6.226, 8.37], [1.779, 8.495, 11.757], [3.195, 3.532, 8.462], [9.124, 6.793, 9.888], [0.659, 3.345, 12.139], [7.964, 2.21, 14.54], [2.435, 1.854, 14.771], [1.057, 1.199, 8.81], [6.973, 10.341, 8.821], [4.412, 6.795, 5.485], [4.245, 4.676, 7.987], [9.366, 8.758, 5.633], [4.045, 2.17, 8.57], [3.983, 4.683, 12.307], [7.913, 9.271, 6.214], [8.308, 4.665, 6.39], [7.144, 5.593, 5.586], [2.264, 9.379, 8.961], [10.071, 3.326, 13.292], [2.872, 6.86, 6.205], [5.365, 10.351, 8.463], [4.525, 6.424, 9.981], [7.734, 9.245, 7.862], [4.161, 8.858, 10.833], [6.051, 6.814, 6.0], [0.178, 2.378, 10.96], [7.751, 3.126, 6.364], [8.621, 10.168, 11.308], [1.472, 9.15, 14.575], [2.745, 7.084, 13.77], [8.807, 4.716, 15.082], [1.903, 3.441, 7.45], [8.249, 6.139, 12.32], [0.908, 4.65, 6.927], [1.131, 4.859, 11.702], [4.335, 6.994, 14.1], [0.64, 10.018, 6.944], [0.274, 8.526, 6.453], [4.538, 0.976, 7.612], [0.735, 0.986, 10.37], [1.712, 7.989, 5.815], [8.961, 9.678, 15.807], [8.611, 5.82, 18.644], [2.193, 5.82, 22.694], [2.273, 4.036, 19.358], [10.166, 2.325, 22.487], [7.444, 7.591, 14.736], [2.194, 9.32, 22.697], [4.905, 2.351, 20.397], [4.73, 5.885, 20.386], [0.23, 8.729, 18.521], [9.995, 5.872, 20.381], [4.452, 5.642, 15.053], [3.66, 9.319, 24.094], [6.324, 0.576, 22.992], [7.439, 2.327, 22.695], [4.912, 5.825, 22.51], [6.324, 7.574, 22.993], [3.19, 1.119, 17.094], [4.955, 0.573, 24.467], [2.24, 2.897, 12.397], [7.77, 4.076, 24.511], [4.756, 9.339, 20.321], [4.102, 3.361, 18.389], [0.838, 5.695, 18.798], [7.437, 9.326, 22.697], [4.886, 3.097, 15.935], [3.66, 2.319, 24.094], [8.916, 2.324, 24.075], [10.209, 7.575, 24.442], [7.768, 0.577, 24.51], [10.165, 5.824, 22.487], [3.658, 5.819, 24.092], [4.911, 9.325, 22.511], [2.832, 9.414, 19.461], [0.22, 8.793, 16.446], [2.512, 7.569, 24.51], [0.805, 7.483, 20.782], [2.512, 4.069, 24.51], [4.955, 7.571, 24.467], [1.08, 0.57, 22.975], [6.176, 5.729, 18.784], [2.087, 7.545, 19.02], [1.08, 4.069, 22.972], [8.664, 4.204, 20.683], [2.511, 0.569, 24.515], [3.929, 4.708, 16.786], [8.916, 5.823, 24.075], [5.191, 1.654, 17.362], [1.11, 2.445, 18.44], [10.21, 4.071, 24.443], [8.689, 7.712, 20.256], [10.207, 0.574, 24.443], [4.955, 4.073, 24.468], [6.138, 7.501, 20.869], [4.912, 2.326, 22.511], [8.817, 0.353, 19.952], [3.567, 7.468, 20.51], [9.967, 9.39, 20.318], [3.559, 4.367, 20.818], [2.194, 2.318, 22.696], [8.979, 6.538, 14.126], [1.079, 7.57, 22.972], [8.915, 9.324, 24.075], [2.325, 0.776, 19.05], [7.438, 5.825, 22.695], [4.799, 8.273, 15.015], [6.12, 4.07, 20.792], [7.77, 7.574, 24.509], [6.324, 4.075, 22.993], [10.165, 9.324, 22.487], [7.656, 8.181, 17.397], [5.844, 0.57, 20.984], [0.874, 0.45, 20.628], [2.242, 8.149, 17.042], [8.702, 8.642, 11.831], [3.345, 9.584, 15.869], [10.099, 4.945, 17.053], [5.665, 8.603, 18.763], [10.085, 6.914, 16.042], [8.357, 0.845, 12.381], [3.389, 5.82, 18.528], [10.254, 2.809, 15.827], [6.453, 2.549, 18.761], [9.894, 2.216, 20.159], [1.484, 2.025, 16.3], [4.479, 0.7, 19.089], [7.491, 4.17, 19.213], [7.2, 7.458, 19.017], [0.777, 4.141, 20.791], [8.892, 3.336, 18.257], [4.181, 3.035, 13.728], [5.848, 1.952, 13.014], [2.871, 2.144, 20.299], [2.064, 4.083, 16.626], [0.929, 0.285, 16.757], [7.168, 9.193, 15.663], [5.744, 10.432, 16.516]]}, "structure_after_r2SCAN": {"cell_angstrom": [10.5, 10.5, 30.0], "elements": "O Si Si Si O O O Si O O O O O O O Si O O Si Si O O Si O O Si O O Si O Si O Si O Si O O O Si O O O O O Si Si O O O Si O O O O Si O O Si O O O O O Si O Si O Si Si Si O O O O Hf O O O Hf Hf O Hf O Hf Hf O O Hf O O O O Hf O O O O Hf Hf O O O Hf O O Hf O O O O Hf O Hf Hf O O Hf Hf Hf O O O O O O O O O Hf O O Hf Hf Hf Hf O O O O Hf O O O O O O Y Y O O O O O O Y Ta O Ta Ta O O Y O O O O Ta O", "tags": "000101011001010100111011011100010111100000010000100101010111101011000101121212111112222212121112122222221121222112121211212212111121221211222111111111111111111111111111", "positions_angstrom": [[7.743, 0.365, 5.819], [9.655, 6.299, 8.438], [7.18, 1.645, 6.694], [8.172, 7.242, 11.12], [1.966, 5.513, 6.021], [2.759, 3.911, 9.944], [10.245, 7.582, 7.653], [2.613, 9.35, 10.598], [2.118, 0.368, 11.037], [6.762, 8.245, 5.624], [7.498, 1.3, 8.272], [10.027, 10.421, 10.515], [8.402, 5.485, 7.787], [6.888, 10.289, 14.056], [0.429, 5.288, 8.359], [7.243, 1.229, 13.418], [3.124, 0.401, 7.045], [3.268, 7.054, 7.783], [1.511, 7.96, 13.239], [2.699, 4.336, 11.471], [5.092, 7.121, 12.601], [9.973, 4.476, 6.067], [5.103, 7.53, 11.039], [0.118, 7.186, 13.295], [5.882, 6.712, 7.612], [9.23, 3.217, 14.58], [6.666, 7.603, 10.609], [7.319, 10.224, 10.352], [1.796, 0.036, 7.915], [5.55, 1.588, 6.494], [4.544, 6.226, 8.37], [1.79, 8.444, 11.693], [3.195, 3.532, 8.462], [9.135, 6.798, 9.886], [0.655, 3.394, 12.085], [8.032, 2.172, 14.53], [2.585, 1.836, 14.691], [1.057, 1.199, 8.81], [6.973, 10.341, 8.821], [4.412, 6.795, 5.485], [4.245, 4.676, 7.987], [9.366, 8.758, 5.633], [4.045, 2.17, 8.57], [4.02, 4.713, 12.228], [7.913, 9.271, 6.214], [8.308, 4.665, 6.39], [7.144, 5.593, 5.586], [2.264, 9.379, 8.961], [10.023, 3.413, 13.199], [2.872, 6.86, 6.205], [5.365, 10.351, 8.463], [4.522, 6.44, 9.972], [7.734, 9.245, 7.862], [4.177, 8.89, 10.815], [6.051, 6.814, 6.0], [0.196, 2.375, 10.945], [7.751, 3.126, 6.364], [8.639, 10.162, 11.288], [1.481, 9.081, 14.468], [2.729, 6.981, 13.681], [8.779, 4.714, 15.049], [1.903, 3.441, 7.45], [8.2, 6.132, 12.286], [0.908, 4.65, 6.927], [1.138, 4.901, 11.637], [4.32, 6.958, 14.025], [0.64, 10.018, 6.944], [0.274, 8.526, 6.453], [4.538, 0.976, 7.612], [0.743, 0.977, 10.367], [1.712, 7.989, 5.815], [8.997, 9.706, 15.712], [8.641, 5.828, 18.552], [2.209, 5.827, 22.576], [2.302, 4.037, 19.244], [10.182, 2.332, 22.37], [7.436, 7.595, 14.688], [2.21, 9.328, 22.579], [4.95, 2.353, 20.29], [4.755, 5.885, 20.266], [0.27, 8.78, 18.408], [10.028, 5.884, 20.268], [4.496, 5.581, 14.933], [3.675, 9.326, 23.977], [6.34, 0.583, 22.875], [7.455, 2.334, 22.578], [4.927, 5.832, 22.393], [6.34, 7.581, 22.875], [3.23, 1.121, 17.027], [4.97, 0.58, 24.35], [2.229, 2.962, 12.407], [7.786, 4.083, 24.394], [4.794, 9.346, 20.208], [4.175, 3.356, 18.318], [0.877, 5.717, 18.688], [7.452, 9.333, 22.58], [4.977, 3.1, 15.873], [3.675, 2.326, 23.977], [8.932, 2.331, 23.958], [10.224, 7.582, 24.324], [7.784, 0.584, 24.392], [10.181, 5.831, 22.37], [3.674, 5.826, 23.975], [4.927, 9.332, 22.394], [2.863, 9.422, 19.409], [0.251, 8.806, 16.34], [2.527, 7.576, 24.393], [0.829, 7.494, 20.663], [2.527, 4.077, 24.393], [4.971, 7.578, 24.35], [1.096, 0.577, 22.858], [6.207, 5.716, 18.636], [2.135, 7.564, 18.92], [1.095, 4.076, 22.855], [8.685, 4.207, 20.586], [2.527, 0.576, 24.398], [4.029, 4.707, 16.729], [8.932, 5.83, 23.957], [5.248, 1.64, 17.281], [1.172, 2.42, 18.321], [10.226, 4.078, 24.326], [8.726, 7.729, 20.138], [10.223, 0.581, 24.325], [4.971, 4.08, 24.351], [6.187, 7.488, 20.748], [4.928, 2.333, 22.394], [8.849, 0.364, 19.82], [3.598, 7.464, 20.418], [9.994, 9.408, 20.207], [3.569, 4.389, 20.707], [2.21, 2.325, 22.579], [8.96, 6.526, 14.074], [1.095, 7.578, 22.855], [8.931, 9.331, 23.958], [2.378, 0.782, 18.977], [7.454, 5.832, 22.578], [4.739, 8.234, 14.953], [6.147, 4.082, 20.668], [7.785, 7.581, 24.392], [6.34, 4.082, 22.876], [10.18, 9.331, 22.37], [7.689, 8.224, 17.326], [5.9, 0.573, 20.866], [0.899, 0.466, 20.528], [2.283, 8.213, 16.965], [8.697, 8.64, 11.828], [3.341, 9.636, 15.723], [10.156, 4.958, 16.957], [5.652, 8.565, 18.647], [10.102, 6.92, 15.955], [8.414, 0.863, 12.344], [3.432, 5.831, 18.427], [10.36, 2.873, 15.705], [6.527, 2.536, 18.652], [9.919, 2.22, 20.046], [1.577, 2.039, 16.186], [4.52, 0.69, 18.991], [7.533, 4.171, 19.104], [7.226, 7.45, 18.916], [0.799, 4.148, 20.662], [8.976, 3.359, 18.165], [4.274, 3.114, 13.679], [5.917, 1.993, 12.98], [2.926, 2.148, 20.213], [2.165, 4.078, 16.568], [0.964, 0.3, 16.523], [7.212, 9.215, 15.59], [5.779, 10.433, 16.417]]}, "run_times": ["melt and quench of 2 cells with the learned potential PET-MAD, 64 runs (168 atoms): 2,266 to 6,217 s each on 4 vCPUs (AMD EPYC, Intel Xeon).", "r²SCAN relaxation, 128 runs (168 atoms): 132 to 744 s each on 16 vCPUs (AMD EPYC, Intel Xeon).", "HSE06 single point, 4 runs (168 atoms): 416 to 631 s each on 16 vCPUs (AMD EPYC)."]}